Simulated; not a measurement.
{"formula": "Ba2SrF8", "space_group": "C2/m", "property": "effective masses", "method": {"name": "r²SCAN without spin–orbit coupling or phonons, as the bare bands' conductivity masses, averaged over each edge's carriers at 300 K", "program": "The DFT code and BoltzTraP2 26.3.1"}, "notes": ["A carrier's mass is the harmonic mean over directions.", "The distance to the next band is the least at one k-point, among the states within 0.1 eV of the edge.", "The moments are held in their order, which a real crystal may have lost at 300 K. Another order, even of nearly the same energy, can halve or double a heavy mass.", "Values are capped at 50 mₑ. A heavier mass is only rough, and the interpolation's noise can make it far too light.", "The remaining notes are on the crystal's structure and ground state.", "Where the moments lie on non-metals, the gap in r²SCAN can be far narrower than a hybrid functional's.", "r²SCAN can choose the wrong magnetic order, or give one to a crystal that really has none."], "caution": "Some of these results are doubtful; see the notes after them.", "values": {"electron_mass_mₑ": 11, "electron_masses_by_direction_mₑ": {"along a": 4.3, "along b": 20, "normal to the ab plane": "over 50"}, "electron_density_of_states_mass_mₑ": 9.0, "effective_density_of_conduction_states_at_300_K_per_cm3": 6.8e+20, "distance_to_the_next_conduction_band_of_its_spin_eV": 0.01, "hole_mass_mₑ": 5.8, "hole_masses_by_direction_mₑ": {"along b": 2.5, "at 2° from c": 9.2, "at 2° from the normal to the bc plane": "over 50"}, "hole_density_of_states_mass_mₑ": 7.8, "effective_density_of_valence_states_at_300_K_per_cm3": 5.5e+20, "distance_to_the_next_valence_band_of_its_spin_eV": 0.0}, "structure": {"cell": {"a": 13.458, "b": 4.459, "c": 6.222, "beta": 112.68}, "sites": [["Ba", "4i", 0.3196, 0, 0.3222], ["Sr", "2a", 0, 0, 0], ["F", "4i", 0.1468, 0, 0.4189], ["F", "4i", 0.159, 0, 0.9004], ["F", "4i", 0.3553, 0, 0.8248], ["F", "4i", 0.4874, 0, 0.7543]], "relaxed_in": "r²SCAN", "starting_structure": "a calculated one from the Alexandria database"}, "ground_state": {"method": "r²SCAN", "program": "dft", "energy_above_hull_meV_per_atom": 33, "magnetic_order": "antiferromagnetic", "kind_of_order_is_decided_in_this_method": false}, "notes_on_the_results": {"notes": ["Electrons: 4.29 mₑ along a, 20.5 along b and 2000 normal to the ab plane, with a harmonic mean of 10.6. Their density-of-states mass, with all bands and valleys, is 8.99 mₑ. At the edge's own wavevector, the next band of its spin lies 0.06 eV higher. Among the states within 0.1 eV of the edge, that vertical distance falls to about 0.01 eV.", "Holes: 2.45 mₑ along b, 9.24 at 2° from c and 210 at 2° from the normal to the bc plane, with a harmonic mean of 5.76. Their density-of-states mass, with all bands and valleys, is 7.80 mₑ. At the edge's own wavevector, the next band of its spin lies 0.04 eV lower. Among the states within 0.1 eV of the edge, that vertical distance falls to zero.", "The gap of these bands, 1.20 eV, is well under HSE06's, 2.97, so their edges may be other states than the real ones, or have other shapes.", "The magnetic cell is twice as large as the crystal's primitive cell. That folds the bands, so the next band can be the same one, brought from another wavevector.", "The remaining notes are on the crystal's structure and ground state.", "The crystal's relaxation began in space group Immm with 11 atoms in the primitive cell, and didn't keep that symmetry.", "The magnetic order is undecided, since the lowest states are too close to rank with confidence.", "The gap depends on the order: in r²SCAN and on the same k-points, another state, with a net moment of 2.0 μB per formula unit, has a gap that is 0.07 eV narrower."], "on_the_method": {"known_error": "We have no test on magnets or on bands as narrow as its electrons' and holes', whose masses depend strongly on the functional, and whose real carriers often hop as small polarons."}}, "run_times": {"this_property": ["r²SCAN single point with band energies, 4 runs (22 atoms, 288 k-points, spin-polarised): from 35 s (bands at 50 k-points) to 1.9 min (bands at 320 k-points) on 16 vCPUs (AMD EPYC), summing to 4.3 min.", "BoltzTraP2, band interpolation and Boltzmann transport (22 atoms, 26 bands, 220 irreducible k-points): 8 s on 4 vCPUs (Intel Xeon).", "Together these used 70 vCPU-minutes."]}}